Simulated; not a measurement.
{"formula": "Rh3PtSn2", "space_group": "Pmc2_1", "property": "plasma frequency and Fermi velocity", "method": {"name": "r²SCAN", "program": "The DFT code and BoltzTraP2 26.3.1", "known_error": "In our tests on 28 metals, its plasma frequencies missed the measured ones by 13% in the median and were mostly too high, most of all in the magnets Fe and FeSn, at 1.7 and 2.6 times the measured."}, "notes": ["BoltzTraP2 interpolated the bands from 1242 irreducible k-points. The sums over the Fermi surface are at 300 K, without spin–orbit coupling. The plasma frequency is Drude's, unscreened. All electrons are taken to have one mean free path λ, which isn't calculated. Correlations that make electrons heavier are left out."], "structure": {"cell": {"a": 4.282, "b": 8.051, "c": 5.581}, "sites": [["Rh", "2a", 0, 0.0284, 0], ["Rh", "2a", 0, 0.3217, 0.3661], ["Rh", "2b", 0.5, 0.182, 0.7067], ["Pt", "2b", 0.5, 0.4715, 0.0784], ["Sn", "2a", 0, 0.3439, 0.843], ["Sn", "2b", 0.5, 0.1437, 0.2374]], "relaxed_in": "r²SCAN", "starting_structure": "a calculated one from the Alexandria database"}, "values": {"plasma_frequency_eV": 2.77, "rms_fermi_velocity_1e5_m_per_s": 2.89, "resistivity_times_mean_free_path_1e-16_ohm_m2": 21.1, "lowest_plasma_frequency_eV": 2.41, "highest_plasma_frequency_eV": 3.3, "resistivity_times_mean_free_path_along_best_axis_1e-16_ohm_m2": 15.5, "resistivity_times_mean_free_path_along_worst_axis_1e-16_ohm_m2": 30.1}, "ground_state": {"method": "r²SCAN", "program": "dft", "energy_above_hull_meV_per_atom": 15, "magnetic_order": "none"}, "notes_on_the_results": {"notes": ["The plasma frequency is 3.30 eV along b, 2.51 along c and 2.41 along a, with a root mean square of 2.77. On their own k-mesh, these sums have 0.56 states per eV and atom at the Fermi level.", "The resistivity times λ is 15.5 × 10⁻¹⁶ Ω m² along b, 22.4 along c and 30.1 along a, with a harmonic mean of 21.1."]}, "run_times": {"this_property": ["r²SCAN single point with band energies, 8 runs (12 atoms, 240 k-points): from 16 s (bands at 80 k-points) to 44 s (bands at 320 k-points) on 16 vCPUs (AMD EPYC), summing to 4.8 min.", "BoltzTraP2, band interpolation and Boltzmann transport, 4 runs (12 atoms, 8 bands): from 5 s (80 irreducible k-points) to 13 s (1,242 irreducible k-points) on 4 vCPUs (Intel Xeon), summing to 32 s.", "Together these used 78 vCPU-minutes."]}}